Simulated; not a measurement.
{"formula": "Pd4Au3Pb", "space_group": "I4/mmm", "property": "orbital make-up of the electronic states", "method": {"name": "r²SCAN, with Löwdin's projections of the states", "program": "our DFT code", "known_error": "In our tests on 61 crystals, our DFT code and VASP agreed within 0.05 eV on a centre and 1 point on a share nine times in ten, but another choice of orbitals often changes a share by 10 to 60% of itself, and typically moves a centre by 0.1 eV, or by 0.3 for an early metal's d and 0.7 for a metal's p."}, "notes": ["Our DFT code projects the states on free atoms' orbitals, made orthogonal by Löwdin's method, and our own script averages over energy, so counts and shares are approximate.", "A shell's centre is the mean energy of the middle 80% of its filled states, over all its element's atoms, and its marks are the means around their 10% and 90% points. Its count includes its share of the bonds, so a formally empty shell has one too.", "Energies are from the Fermi level, and states are counted down to −12 eV, or −17 for Pb 6s and Pb 6p. A shell may have gaps between its marks, so its centre is a mean and needn't be a level. Weight in a distant band can pull a mark far out, and the centre too.", "Densities of states are of both spins, and are converged to about 5%, except beside narrow peaks and in dips. Those at the Fermi level are averaged over about 0.1 eV, so beside a steep edge they take in its tail.", "The rest of the states lies in shells that aren't named, such as most elements' outer s, or in no orbital, as between the atoms. Most metals' empty p shells aren't projected on, so their neighbours' counts and shares take in part of that weight.", "These states are calculated without spin–orbit coupling, which would split Au 5d and Pb 6p."], "structure": {"cell": {"a": 4.268, "c": 14.844}, "sites": [["Pd", "8g", 0, 0.5, 0.1263], ["Au", "2a", 0, 0, 0], ["Au", "4e", 0, 0, 0.2484], ["Pb", "2b", 0, 0, 0.5]], "relaxed_in": "r²SCAN", "starting_structure": "a calculated one from the Alexandria database"}, "values": {"filled_shells": {"Pd 4d": {"electrons_per_atom": 9.4, "centre_eV": -2.56, "lower_mark_eV": -5.0, "upper_mark_eV": -1.1}, "Au 5d": {"electrons_per_atom": 9.7, "centre_eV": -4.19, "lower_mark_eV": -5.6, "upper_mark_eV": -1.7}, "Pb 6s": {"electrons_per_atom": 1.6, "centre_eV": -9.21, "lower_mark_eV": -10.7, "upper_mark_eV": -2.4}, "Pb 6p": {"electrons_per_atom": 2.5, "centre_eV": -4.23, "lower_mark_eV": -6.5, "upper_mark_eV": -1.0}}, "states_at_the_fermi_level_per_eV_per_atom": 0.39, "mean_states_per_eV_per_atom_in_ranges_from_the_fermi_level": {"−1.5 to 0 eV": 0.91, "−0.3 to 0 eV": 0.32, "0 to 0.3 eV": 0.36, "0 to 1.5 eV": 0.34}, "shares_at_the_fermi_level_percent": {"Pd 4d": 41, "Pb 6p": 18, "Au 5d": 13, "Pb 6s": 2, "the rest": 26}, "states_at_the_fermi_level_per_eV_per_atom_of_its_element": {"Pd 4d": 0.32, "Au 5d": 0.14, "Pb 6s": 0.072, "Pb 6p": 0.55}}, "ground_state": {"method": "r²SCAN", "program": "our DFT code", "energy_above_hull_meV_per_atom": 19, "magnetic_order": "none"}, "notes_on_the_results": {"notes": ["Within 1.5 eV of the Fermi level the density of states, per eV and atom and averaged over about 0.1 eV, is highest (1.93) at −1.15 eV. Within 1.5 eV of the Fermi level it is lowest (0.12) at −0.40 eV."]}, "run_times": {"this_property": ["Our DFT code, r²SCAN single point with density of states (8 atoms, 9×9×9 k-mesh, 16×16×16 k-mesh for the density of states): 17 s on 16 vCPUs (Intel Xeon)."]}}